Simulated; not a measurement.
{"formula": "WMoSe4", "space_group": "P-3m1", "property": "dielectric response", "method": {"name": "r²SCAN perturbation theory for the field, and r²SCAN+rVV10 finite displacements for the vibrations, at 0 K", "program": "dft"}, "notes": ["In our tests on crystals that have gaps under 1.5 eV and no Pb or Bi, the electronic permittivity was up to 40% off.", "The indices and the reflectance, at normal incidence, hold well below the gap and above the vibrations, and the polarisability is by Clausius and Mossotti's relation. A single permittivity is a mean over directions, and the single index and the reflectance follow from the mean electronic permittivity. The principal indices are listed lowest first, and the birefringence is their spread.", "Tensors have x along a and y in the plane of a and b, and a Born tensor is that of the atom at its site's listed position, with a row for each direction of the field. An element's sites are numbered in the structure's order.", "The listed frequencies are harmonic, at Γ and transverse, with each degenerate set given once. Stability away from Γ wasn't calculated.", "The values leave out spin–orbit coupling."], "caution": "Some of these results are doubtful; see the notes after them.", "structure": {"cell": {"a": 3.303, "c": 26.241}, "sites": [["W", "2d", "1/3", "2/3", 0.1252], ["Mo", "2d", "1/3", "2/3", 0.6247], ["Se", "2d", "1/3", "2/3", 0.3121], ["Se", "2d", "1/3", "2/3", 0.4384], ["Se", "2d", "1/3", "2/3", 0.8113], ["Se", "2d", "1/3", "2/3", 0.9382]], "relaxed_in": "r²SCAN+rVV10", "starting_structure": "a calculated one from the Alexandria database"}, "values": {"static_permittivity": 12.5, "electronic_permittivity": 12.3, "ionic_permittivity": 0.22, "refractive_index": 3.51, "principal_refractive_indices": [2.557, 3.896, 3.896], "birefringence": 1.338, "reflectance_below_the_gap": 0.309, "electronic_polarisability_Å3_per_formula_unit": 23.4, "static_permittivity_tensor": [[15.5, 0, 0], [0, 15.5, 0], [0, 0, 6.59]], "electronic_permittivity_tensor": [[15.2, 0, 0], [0, 15.2, 0], [0, 0, 6.54]], "born_charges_e": [{"site": "W", "mean": -0.92, "tensor": [[-1.08, 0, 0], [0, -1.08, 0], [0, 0, -0.62]]}, {"site": "Mo", "mean": -1.32, "tensor": [[-1.62, 0, 0], [0, -1.62, 0], [0, 0, -0.74]]}, {"site": "Se1", "mean": 0.67, "tensor": [[0.81, 0, 0], [0, 0.81, 0], [0, 0, 0.38]]}, {"site": "Se2", "mean": 0.66, "tensor": [[0.81, 0, 0], [0, 0.81, 0], [0, 0, 0.37]]}, {"site": "Se3", "mean": 0.46, "tensor": [[0.54, 0, 0], [0, 0.54, 0], [0, 0, 0.29]]}, {"site": "Se4", "mean": 0.46, "tensor": [[0.54, 0, 0], [0, 0.54, 0], [0, 0, 0.31]]}], "infrared_active_frequencies_cm-1": [16, 29, 169, 175, 244, 248, 252, 287, 308, 354], "permittivity_that_each_adds": [0.0, 0.0, 0.0, 0.0, 0.0, 0.06, 0.0, 0.14, 0.01, 0.01], "other_optical_frequencies_cm-1": [16, 24, 28, 41, 169, 176, 247, 248, 254, 287, 309, 355], "highest_polar_longitudinal_frequency_cm-1": 355}, "ground_state": {"method": "r²SCAN+rVV10", "program": "dft", "energy_above_hull_meV_per_atom": 1, "magnetic_order": "none"}, "notes_on_the_results": {"notes": ["The least direct gap is only 1.34 eV in r²SCAN, whose gaps are usually too narrow, so the electronic permittivity and the figures that follow from it may be too large. In our tests r²SCAN's ε∞ was 7% above measurement in GaAs, but 29% in Cu₂O, whose band edge has d states.", "Of the 0.22 that the ions add to the mean permittivity, 0.14 comes from the vibration at 287 cm⁻¹ (kinetic energy 62% Mo and 38% Se) and 0.06 from that at 248 cm⁻¹ (54% Se and 46% W). The polar vibrations' mean frequency, weighted by what each adds and taken over inverse squares, is 277 cm⁻¹. That leaves out those under 248 cm⁻¹, which together add under 0.01.", "The lowest optical vibration's kinetic energy is 51% Se, 37% W and 12% Mo, and the highest one's 62% Mo and 38% Se.", "The lowest frequency is too near zero to tell whether the crystal would distort, since for such a vibration a real one under 20 cm⁻¹ can't be told from an imaginary one.", "The structure's symmetry forbids piezoelectricity.", "The remaining notes are on the crystal's structure and ground state.", "At its size, the gap in r²SCAN+rVV10 is typically 20 to 40% too narrow, by our tests, and can be under half the real one."], "on_the_method": {"known_error": "In our tests against measurements, in r²SCAN, electronic permittivities over 5, in transition metals' compounds, were typically 16% too high (12 crystals), and static ones under 20 in those compounds were 13% off (10, mostly measured at room temperature)."}}, "run_times": {"this_property": ["r²SCAN+rVV10 finite-difference Γ-point phonons with their ground state (12 atoms, 144 k-points): 99 s on 16 vCPUs (AMD EPYC).", "r²SCAN DFPT permittivity and Born charges with their ground state (12 atoms, 144 k-points, 144-point k-mesh for the density and further k-points of its own for the field's response): 42 s on 16 vCPUs (AMD EPYC).", "Together these used 38 vCPU-minutes."]}}